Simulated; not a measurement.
{"formula": "CrFe3Pd6", "space_group": "P2_1/m", "property": "relaxed structure and formation energy", "method": {"name": "r²SCAN", "program": "dft", "known_error": "On magnetic metals in our tests, it missed measured formation enthalpies by 0.08 eV per atom and volumes by 2% on average. Its competing phases and elements may have used any of our builds. Put on one zero, their energies agreed within 0.13 meV per atom in nine of ten, but about one magnetic run in fifty ended in another state."}, "notes": ["A learned potential took the relaxation's first steps, and DFT finished it. No distortion of lower symmetry was looked for, except any that an order of spins or orbitals brings, so the crystal may be unstable against one.", "The hull is built from a list of measured and predicted phases of these elements, in the same method. Most of those were relaxed by a learned potential and then loosely by DFT, which in a few left the potential's cell as it was.", "In our tests the cohesive energies of 22 transition metals missed by 0.4 eV per atom on average, and a compound carries its elements' errors in proportion.", "The states at the Fermi level are averaged over about 0.1 eV.", "A label such as Fe1 counts that element's sites, in the structure's order.", "Our list of phases has no other structure of this formula, so none was compared.", "r²SCAN puts the magnetic metals Cr, Fe and Co too low in energy beside many of their compounds, so one that has been made can seem unstable, most of all where that element is among its competing phases. In our tests, the formation energies of CoSb, Co₂P, Zr₂Co, HfCo₂, FeGe, FeSi and Cr₃Si lay about 0.1 to 0.2 eV per atom above measured ones, but those of Pt's alloys with Cr or Fe (CrPt₃, FePt, FePt₃ and Fe₃Pt) lay about as far below.", "r²SCAN can give a metal moments that are too large, or that the real one lacks, and can choose the wrong order."], "caution": "Some of these results are doubtful; see the notes after them.", "structure": {"cell": {"a": 7.197, "b": 4.451, "c": 9.507, "beta": 110.41}, "sites": [["Cr", "2e", 0.1105, 0.25, 0.0759], ["Fe", "2e", 0.3201, 0.25, 0.8718], ["Fe", "2e", 0.7064, 0.25, 0.4663], ["Fe", "2e", 0.9006, 0.25, 0.2817], ["Pd", "2e", 0.1045, 0.25, 0.5723], ["Pd", "2e", 0.297, 0.25, 0.37], ["Pd", "2e", 0.5091, 0.25, 0.6703], ["Pd", "2e", 0.5103, 0.25, 0.1697], ["Pd", "2e", 0.7153, 0.25, 0.9807], ["Pd", "2e", 0.925, 0.25, 0.7767]], "relaxed_in": "r²SCAN", "before_relaxation": {"source": "a calculated one from the Alexandria database", "space_group": "P2_1/m", "cell": {"a": 7.232, "b": 4.444, "c": 9.506, "beta": 109.7}, "sites": [["Cr", "2e", 0.1113, 0.25, 0.0725], ["Fe", "2e", 0.3038, 0.25, 0.8675], ["Fe", "2e", 0.7041, 0.25, 0.4652], ["Fe", "2e", 0.8967, 0.25, 0.2687], ["Pd", "2e", 0.1001, 0.25, 0.5717], ["Pd", "2e", 0.2925, 0.25, 0.3665], ["Pd", "2e", 0.5023, 0.25, 0.6661], ["Pd", "2e", 0.5064, 0.25, 0.1678], ["Pd", "2e", 0.7118, 0.25, 0.9761], ["Pd", "2e", 0.9161, 0.25, 0.7767]]}}, "values": {"formation_energy_eV_per_atom": -0.102, "energy_above_hull_meV_per_atom": 54, "cohesive_energy_eV_per_atom": 4.31, "band_gap_eV": 0.0, "states_at_fermi_level_per_eV_per_atom": 0.66, "unenhanced_sommerfeld_coefficient_mJ_per_K2_per_mol_of_atoms": 1.55, "density_g_per_cm3": 9.98, "volume_Å3_per_atom": 14.27, "magnetic_order": "ferrimagnetic", "kind_of_order_is_decided_in_this_method": false, "net_moment_μB_per_formula_unit": 11.31, "dimensions_of_bonding": 3, "is_polar": false, "nearest_neighbours_Å": {"Fe–Fe": 2.6, "Fe–Pd": 2.63, "Cr–Pd": 2.65}, "neighbours": {"Cr": "8 Pd at 2.65 to 2.70 Å, 2 Cr at 2.82 Å and 2 Fe at 2.84 and 2.86 Å [anticuboctahedron]", "Fe1": "9 Pd at 2.63 to 2.73 Å, 2 Fe at 2.83 Å and 1 Cr at 2.84 Å [anticuboctahedron]", "Fe2": "1 Fe at 2.60 Å and 11 Pd at 2.68 to 2.82 Å [anticuboctahedron]", "Fe3": "3 Fe (1 at 2.60 and 2 at 2.83 Å), 8 Pd at 2.63 to 2.71 Å and 1 Cr at 2.86 Å [anticuboctahedron]", "Pd1": "7 Fe at 2.63 to 2.73 Å and 5 Pd (1 at 2.68, 2 at 2.73 and 2 at 2.77 Å) [anticuboctahedron]", "Pd2": "1 Cr at 2.65 Å, 4 Fe (1 at 2.68, 2 at 2.72 and 1 at 2.76 Å) and 7 Pd at 2.72 to 2.83 Å [anticuboctahedron]", "Pd3": "4 Fe (1 at 2.71, 2 at 2.76 and 1 at 2.77 Å) and 8 Pd at 2.72 to 2.81 Å [anticuboctahedron]", "Pd4": "5 Fe (3 at 2.63 and 2 at 2.68 Å), 6 Pd (1 at 2.69, 2 at 2.73 and 3 at 2.83 Å) and 1 Cr at 2.70 Å [anticuboctahedron]", "Pd5": "4 Fe (1 at 2.67, 2 at 2.69 and 1 at 2.70 Å), 3 Cr (1 at 2.67 and 2 at 2.70 Å) and 5 Pd at 2.69 to 2.84 Å [anticuboctahedron]", "Pd6": "4 Fe (1 at 2.67, 2 at 2.71 and 1 at 2.82 Å), 5 Pd (1 at 2.68, 3 at 2.81 and 1 at 2.84 Å) and 3 Cr at 2.69 Å [anticuboctahedron]"}, "lowest_mixture_of_other_formulas": [{"formula": "CrFe2Pd6", "space_group": "Fmmm", "share_of_atoms": 0.831, "formation_energy_eV_per_atom": -0.173, "structure_is_from": "Alexandria"}, {"formula": "Fe3Pd", "space_group": "P4/nmm", "share_of_atoms": 0.154, "formation_energy_eV_per_atom": -0.07, "structure_is_from": "our own calculations"}, {"formula": "CrPd", "space_group": "P4/mmm", "share_of_atoms": 0.015, "formation_energy_eV_per_atom": -0.149, "structure_is_by_analogy": true}], "energy_above_that_mixture_meV_per_atom": 54}, "notes_on_the_results": {"notes": ["The formation energy is relative to antiferromagnetic bcc Cr, ferromagnetic bcc Fe and fcc Pd (ferromagnetic in r²SCAN, unlike the real metal; the moments lower that metal by about 10 meV per Pd atom).", "The magnetic order is undecided, since the lowest states are too close to rank with confidence.", "A non-collinear magnetic order, of which none was calculated, is likely to be lower.", "In its magnetic order, a distortion shifts atoms by up to 0.04 Å, which is averaged out in the structure that is given."]}, "run_times": {"relaxation_and_ground_state": ["The learned potential PET-OMat, first guess at the structure, which DFT may not use (20 atoms): 9 s on 4 vCPUs (AMD EPYC).", "r²SCAN single point (20 atoms, 36 k-points, spin-polarised): 1.7 min on 4 vCPUs (Intel Xeon).", "r²SCAN single point, 62 runs (spin-polarised): from 11 s (20 atoms, 120 k-points, light settings) to 4.2 min (40 atoms, 60 k-points, light settings) on 16 vCPUs, summing to 62 min.", "r²SCAN relaxation, 8 runs (spin-polarised): from 72 s to 3.8 min (both of those: 20 atoms, 140 k-points, 6 steps) on 16 vCPUs (Intel Xeon), summing to 18 min.", "r²SCAN single point with band energies, 2 runs (20 atoms, 336 k-points, bands at 117 k-points, spin-polarised): 4.8 min each on 16 vCPUs (Intel Xeon).", "Together these used 24 vCPU-hours."]}}